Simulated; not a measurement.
{"material": "amorphous SiO₂/largely crystalline HfO₂ with an oxide layer of 75% Dy and 25% Rb", "family": "dipole layers between amorphous silica and largely crystalline hafnia", "design": {"dopant": "Rb", "codopant": "Dy", "share": 75}, "added_cations_1e14_per_cm2": {"Dy": 5.44, "Rb": 1.81}, "method": "Learned potentials made this structure. NEP89 quenched the two films, and PET-MAD relaxed them, and then, with every mass set to 25 u, melted the middle of the stack at 5000 K, held it at 3200 K for 4.5 ps, cooled it to 1400 K in 9 ps and then to 100 K, and relaxed it. r²SCAN in our DFT code at 500 eV (PAW, Γ point, dipole correction) then relaxed it for up to 12 steps, towards 0.12 eV/Å. Atoms tagged 0 stayed where the potentials put them, and those tagged 2 moved as one body. The undoped stacks' and crystalline oxides' values were calculated beforehand in our DFT code, with the same PAW files. A threshold shift is the vacuum step of a blank, which is the same stack with a layer of HfO₂, less this stack's. The learned potential is poor for open 4f shells, so it melted Y in place of Dy, and only the DFT relaxation tells the two apart. There Dy is trivalent, with its 4f electrons held in the core, so their levels are left out of the gap.", "check_against_measurements": "This method missed its check: for six elements, differences between mean shifts were 0.32 V off, where 0.25 was allowed and predicting no change gives 0.44. That supports a large change's direction, and not its size. The other quantities are unchecked. Measured with Dy alone, in other stacks: about −0.25 V from a 1 nm cap, of which an unknown share reached the interface (Van Elshocht et al., Journal of Vacuum Science and Technology B 27, 209, 2009). No measured shift was compared for Rb.", "limits": "There is no silicon channel, gate metal or fixed charge, and the layer was put at the interface by hand. The potentials have no explicit long-range electrostatics. PET-MAD's energies favour large dipoles more than r²SCAN's do, so it probably exaggerates differences between layers. The slab's free faces can set its gap. The melt's height is fixed by an assumed volume for each oxide, which the added thickness mostly repeats.", "note": "This is one small glass. Its step scatters from glass to glass by 0.6 to 1.2 V, depending on the layer, so only the mean of many is a prediction. A state's shares are as our DFT code divides it among the atoms, and another division would give other shares.", "caution": "Some of these results are doubtful; see the notes after them.", "zero_of_the_shifts": "The blank only adds HfO₂ to HfO₂, which should shift nothing, yet its vacuum step lies 0.26 ± 0.05 V from that of the stack with no layer, for an unknown cause. So the zero of these shifts is unsure by about that much, and those from the blank were mostly more negative than the measured ones.", "threshold_shift_of_all_cells_V": {"mean": -0.789, "standard_error": 0.092, "cells": 127, "mean_from_the_stack_with_no_layer": -0.521}, "r2SCAN": {"vacuum_step_hafnia_less_silica_eV": -2.078, "slab_gap_eV": 3.381, "highest_filled_state_shares": {"O": 0.93, "Si": 0.01, "Hf": 0.03, "Dy": 0.01, "Rb": 0.01}, "lowest_empty_state_shares": {"O": 0.44, "Si": 0.0, "Hf": 0.56, "Dy": 0.0, "Rb": 0.0}, "threshold_shift_V": 0.696, "largest_force_left_eV_per_angstrom": 0.079, "dopants": {"Dy": {"effective_coordination_number": 5.25, "oxygen_bond_angstrom": 2.254, "share_of_its_oxygens_on_Si": 0.54, "share_of_its_oxygens_on_Hf": 0.62}, "Rb": {"effective_coordination_number": 5.92, "oxygen_bond_angstrom": 2.994, "share_of_its_oxygens_on_Si": 0.75, "share_of_its_oxygens_on_Hf": 0.33}}, "Si_O_Si_bridges": 39, "oxygens_on_one_Si": 18, "O_O_bonds": 0}, "structure_from_the_learned_potentials": {"cell_angstrom": [10.5, 10.5, 29.0], "elements": "O O O O O O O O Si O Si O O O Si O Si O O Si O Si O O Si Si Si O O O Si O O O Si O Si O O O Si O O O O O O O O Si Si Si Si O Si O O O O Si O O Si O Si O Si O O O Si Si Hf O O Hf Hf O O O O Hf O O O O O Hf O Hf O O O O Hf O O Hf O Hf O Hf O O O O O O Hf O O O O Hf Hf Hf O Hf O O Hf O O O Hf O Hf O O O Hf Hf O O Hf O Hf O O O Hf O Hf O O Dy Dy Dy Rb O Dy O O Dy O Dy O Rb O O O O", "tags": "001010101101101100101000000111100101010101101000101000101111001110101011212122221212212111121121211212122211222212112122112122122122112111121211111111111111111111", "positions_angstrom": [[5.346, 7.885, 5.389], [6.791, 5.822, 5.79], [6.123, 0.675, 10.016], [0.037, 2.566, 6.605], [6.966, 7.167, 11.47], [3.437, 4.273, 8.024], [8.584, 5.076, 12.092], [1.665, 0.792, 5.637], [4.845, 9.799, 12.872], [5.406, 2.314, 11.975], [1.586, 2.216, 6.399], [7.273, 5.056, 9.824], [0.173, 8.912, 10.39], [2.336, 8.826, 7.135], [7.23, 10.264, 9.272], [1.84, 3.255, 10.006], [7.77, 0.373, 6.238], [4.191, 5.452, 5.766], [5.882, 4.997, 12.117], [1.474, 7.513, 7.612], [6.432, 9.661, 12.487], [8.383, 5.905, 6.059], [7.542, 0.557, 7.833], [5.347, 9.317, 7.586], [9.937, 8.491, 5.849], [5.214, 8.133, 8.7], [2.143, 9.734, 5.774], [0.437, 3.977, 12.05], [4.435, 8.23, 13.156], [4.239, 7.98, 9.893], [9.662, 9.798, 11.289], [5.153, 6.782, 7.785], [8.458, 3.424, 7.924], [2.643, 2.696, 12.647], [2.932, 2.97, 8.839], [4.056, 0.115, 11.638], [5.375, 6.476, 6.188], [7.033, 7.553, 14.014], [8.534, 5.994, 7.684], [2.294, 7.877, 11.665], [9.028, 3.075, 6.426], [1.046, 6.371, 15.542], [9.826, 4.796, 9.746], [8.937, 9.77, 5.939], [0.188, 6.548, 11.487], [9.098, 7.178, 5.312], [3.725, 9.862, 5.333], [1.899, 6.135, 6.832], [8.571, 10.405, 10.229], [8.52, 4.809, 8.795], [7.354, 8.306, 12.62], [2.922, 4.879, 6.593], [5.168, 9.394, 5.957], [10.449, 7.977, 7.304], [2.334, 6.221, 16.534], [0.84, 8.941, 5.07], [6.75, 8.691, 9.287], [0.005, 0.383, 12.126], [8.866, 8.813, 12.354], [2.017, 3.73, 11.569], [6.382, 10.398, 5.524], [2.355, 1.893, 7.786], [1.109, 7.634, 10.637], [4.089, 2.164, 9.65], [7.358, 9.071, 16.73], [8.192, 1.866, 5.73], [4.906, 1.373, 10.814], [2.261, 3.598, 5.801], [1.581, 7.13, 9.176], [8.988, 4.465, 5.575], [10.032, 5.09, 11.323], [7.178, 5.541, 11.385], [3.903, 2.508, 23.505], [6.643, 2.829, 17.675], [2.614, 4.261, 23.875], [8.654, 9.364, 19.819], [1.238, 4.26, 22.405], [0.116, 9.51, 22.108], [7.895, 6.003, 21.914], [7.89, 9.505, 21.914], [3.113, 4.843, 16.736], [3.9, 9.508, 23.505], [9.136, 7.351, 19.32], [5.369, 6.009, 22.107], [5.054, 7.758, 23.926], [4.562, 3.068, 16.001], [2.642, 9.508, 21.922], [5.265, 7.027, 14.896], [4.437, 0.065, 14.224], [3.048, 9.879, 15.857], [3.226, 0.841, 19.134], [7.86, 7.757, 23.866], [3.936, 8.72, 19.285], [8.9, 1.146, 19.642], [1.237, 7.761, 22.407], [1.572, 7.712, 20.3], [2.609, 0.758, 23.876], [5.474, 7.744, 18.7], [4.087, 3.363, 18.833], [3.906, 6.008, 23.503], [1.116, 0.867, 20.379], [6.489, 4.26, 22.4], [9.006, 3.963, 19.5], [10.3, 7.761, 23.93], [5.056, 4.259, 23.927], [2.612, 7.761, 23.878], [6.528, 4.191, 20.335], [5.854, 5.377, 15.71], [9.148, 9.508, 23.498], [2.645, 6.012, 21.921], [0.118, 2.51, 22.109], [5.364, 9.51, 22.11], [6.729, 5.872, 18.194], [9.15, 2.509, 23.498], [7.438, 2.532, 19.53], [6.03, 1.595, 16.076], [5.052, 0.76, 23.929], [4.171, 2.06, 20.217], [7.858, 0.761, 23.862], [10.298, 0.759, 23.926], [2.447, 5.986, 19.765], [10.412, 9.516, 19.038], [7.861, 4.262, 23.875], [6.678, 7.6, 20.307], [6.481, 0.76, 22.397], [7.892, 2.517, 21.914], [2.095, 9.653, 19.47], [0.121, 6.011, 22.114], [10.303, 4.258, 23.928], [6.029, 1.181, 20.217], [1.235, 0.76, 22.405], [9.15, 6.007, 23.5], [1.942, 9.206, 14.252], [2.078, 1.068, 15.368], [6.484, 7.76, 22.396], [4.261, 6.056, 18.837], [5.162, 4.55, 17.437], [5.918, 8.203, 16.626], [1.88, 9.37, 17.448], [2.644, 2.506, 21.923], [7.929, 5.793, 19.759], [5.366, 2.51, 22.109], [0.121, 2.529, 19.651], [1.604, 6.496, 17.988], [2.796, 5.114, 11.543], [2.783, 2.3, 17.088], [4.295, 6.615, 11.522], [2.11, 7.175, 13.727], [8.591, 5.116, 15.388], [4.378, 0.562, 16.788], [4.864, 3.611, 13.644], [3.959, 5.876, 13.825], [3.378, 7.435, 15.968], [0.009, 7.996, 17.498], [7.258, 10.485, 16.006], [1.92, 0.643, 13.166], [7.253, 9.32, 18.394], [8.104, 1.968, 12.35], [6.617, 2.587, 14.513], [8.683, 8.226, 16.43], [1.381, 4.278, 20.257], [0.794, 2.578, 17.918]]}, "structure_after_r2SCAN": {"cell_angstrom": [10.5, 10.5, 29.0], "elements": "O O O O O O O O Si O Si O O O Si O Si O O Si O Si O O Si Si Si O O O Si O O O Si O Si O O O Si O O O O O O O O Si Si Si Si O Si O O O O Si O O Si O Si O Si O O O Si Si Hf O O Hf Hf O O O O Hf O O O O O Hf O Hf O O O O Hf O O Hf O Hf O Hf O O O O O O Hf O O O O Hf Hf Hf O Hf O O Hf O O O Hf O Hf O O O Hf Hf O O Hf O Hf O O O Hf O Hf O O Dy Dy Dy Rb O Dy O O Dy O Dy O Rb O O O O", "tags": "001010101101101100101000000111100101010101101000101000101111001110101011212122221212212111121121211212122211222212112122112122122122112111121211111111111111111111", "positions_angstrom": [[5.346, 7.885, 5.389], [6.791, 5.822, 5.79], [6.05, 0.648, 9.971], [0.037, 2.566, 6.605], [6.969, 7.232, 11.425], [3.437, 4.273, 8.024], [8.548, 5.136, 12.089], [1.665, 0.792, 5.637], [4.8, 9.911, 12.851], [5.43, 2.364, 11.944], [1.586, 2.216, 6.399], [7.264, 5.062, 9.817], [0.059, 8.906, 10.337], [2.336, 8.826, 7.135], [7.191, 10.266, 9.253], [1.8, 3.225, 9.982], [7.77, 0.373, 6.238], [4.191, 5.452, 5.766], [5.827, 5.106, 12.086], [1.474, 7.513, 7.612], [6.379, 9.738, 12.448], [8.383, 5.905, 6.059], [7.542, 0.557, 7.833], [5.347, 9.317, 7.586], [9.937, 8.491, 5.849], [5.214, 8.133, 8.7], [2.143, 9.734, 5.774], [0.421, 4.025, 12.035], [4.357, 8.352, 13.103], [4.206, 8.046, 9.866], [9.602, 9.835, 11.252], [5.153, 6.782, 7.785], [8.458, 3.424, 7.924], [2.657, 2.806, 12.6], [2.932, 2.97, 8.839], [4.001, 0.217, 11.628], [5.375, 6.476, 6.188], [6.913, 7.63, 13.962], [8.534, 5.994, 7.684], [2.24, 7.985, 11.601], [9.028, 3.075, 6.426], [0.843, 6.507, 15.407], [9.82, 4.843, 9.754], [8.937, 9.77, 5.939], [0.176, 6.592, 11.524], [9.098, 7.178, 5.312], [3.725, 9.862, 5.333], [1.899, 6.135, 6.832], [8.503, 10.458, 10.232], [8.52, 4.809, 8.795], [7.295, 8.377, 12.579], [2.922, 4.879, 6.593], [5.168, 9.394, 5.957], [10.449, 7.977, 7.304], [2.103, 6.37, 16.425], [0.84, 8.941, 5.07], [6.752, 8.681, 9.273], [-0.026, 0.424, 12.049], [8.816, 8.886, 12.366], [1.987, 3.793, 11.505], [6.382, 10.398, 5.524], [2.355, 1.893, 7.786], [1.047, 7.674, 10.602], [4.106, 2.229, 9.648], [7.145, 9.296, 16.606], [8.192, 1.866, 5.73], [4.908, 1.423, 10.792], [2.261, 3.598, 5.801], [1.546, 7.126, 9.175], [8.988, 4.465, 5.575], [10.002, 5.141, 11.33], [7.145, 5.601, 11.354], [3.619, 2.808, 23.359], [6.405, 3.071, 17.572], [2.33, 4.561, 23.729], [8.409, 9.709, 19.678], [0.954, 4.56, 22.259], [-0.168, 9.81, 21.962], [7.611, 6.303, 21.768], [7.606, 9.805, 21.768], [2.874, 4.988, 16.65], [3.616, 9.808, 23.36], [8.885, 7.652, 19.224], [5.085, 6.309, 21.961], [4.77, 8.058, 23.78], [4.348, 3.248, 15.857], [2.358, 9.808, 21.776], [5.098, 7.188, 14.811], [4.412, 0.178, 14.212], [2.91, 10.036, 15.786], [2.962, 1.08, 18.993], [7.576, 8.057, 23.72], [3.652, 8.923, 19.161], [8.633, 1.424, 19.524], [0.953, 8.061, 22.261], [1.271, 7.99, 20.144], [2.325, 1.058, 23.73], [5.206, 7.984, 18.555], [3.855, 3.573, 18.718], [3.622, 6.308, 23.357], [0.849, 1.167, 20.236], [6.205, 4.56, 22.254], [8.74, 4.25, 19.353], [10.016, 8.061, 23.784], [4.772, 4.559, 23.781], [2.328, 8.061, 23.732], [6.266, 4.495, 20.2], [5.674, 5.541, 15.619], [8.864, 9.808, 23.352], [2.362, 6.312, 21.775], [-0.166, 2.81, 21.963], [5.08, 9.81, 21.964], [6.476, 6.146, 18.073], [8.866, 2.809, 23.352], [7.182, 2.823, 19.428], [5.83, 1.797, 15.983], [4.768, 1.059, 23.783], [3.886, 2.295, 20.092], [7.574, 1.061, 23.717], [10.015, 1.059, 23.781], [2.203, 6.276, 19.63], [10.158, 9.825, 18.876], [7.577, 4.562, 23.73], [6.38, 7.87, 20.169], [6.198, 1.06, 22.251], [7.608, 2.817, 21.768], [1.819, 9.919, 19.326], [-0.163, 6.311, 21.968], [10.019, 4.558, 23.783], [5.768, 1.458, 20.097], [0.951, 1.06, 22.259], [8.866, 6.307, 23.354], [1.91, 9.351, 14.142], [1.945, 1.205, 15.243], [6.2, 8.06, 22.251], [4.005, 6.285, 18.702], [4.936, 4.754, 17.32], [5.688, 8.448, 16.482], [1.649, 9.564, 17.323], [2.36, 2.806, 21.777], [7.676, 6.087, 19.623], [5.082, 2.81, 21.963], [-0.12, 2.831, 19.487], [1.342, 6.678, 17.857], [2.765, 5.169, 11.4], [2.572, 2.484, 16.937], [4.221, 6.697, 11.493], [1.959, 7.305, 13.644], [8.44, 5.35, 15.219], [4.178, 0.766, 16.735], [4.74, 3.742, 13.53], [3.793, 6.014, 13.735], [3.191, 7.559, 15.902], [-0.233, 8.213, 17.437], [7.078, 10.703, 15.869], [1.873, 0.744, 13.043], [7.017, 9.58, 18.258], [8.074, 1.972, 12.47], [6.484, 2.798, 14.471], [8.459, 8.427, 16.336], [1.123, 4.568, 20.115], [0.566, 2.82, 17.771]]}, "notes_on_the_results": {"known_limit": "Where our DFT code holds a lanthanide's 4f shell in the core, it uses pslibrary's PAW files with an added f projector. That projector was set by agreement with VASP, so a repeat in VASP isn't wholly independent. "}, "run_times": ["melt and quench of 2 cells with the learned potential PET-MAD, 64 runs (162 atoms): 2,013 to 7,165 s each on 4 vCPUs (AMD EPYC, Intel Xeon).", "r²SCAN relaxation in our DFT code, 127 runs (162 atoms): 134 to 1,082 s each on 16 vCPUs (AMD EPYC, Intel Xeon).", "HSE06 single point in our DFT code, 4 runs (162 atoms): 441 to 840 s each on 16 vCPUs (AMD EPYC, Intel Xeon)."]}